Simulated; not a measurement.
{"material": "amorphous SiO₂/largely crystalline HfO₂ with an oxide layer of 75% Zr and 25% Ge", "family": "dipole layers between amorphous silica and largely crystalline hafnia", "design": {"dopant": "Zr", "codopant": "Ge", "share": 25}, "added_cations_1e14_per_cm2": {"Ge": 1.81, "Zr": 5.44}, "method": "Learned potentials made this structure. NEP89 quenched the two films, and PET-MAD relaxed them, and then, with every mass set to 25 u, melted the middle of the stack at 5000 K, held it at 3200 K for 4.5 ps, cooled it to 1400 K in 9 ps and then to 100 K, and relaxed it. r²SCAN at 500 eV (PAW, Γ point, dipole correction) then relaxed it for up to 12 steps, towards 0.12 eV/Å. Atoms tagged 0 stayed where the potentials put them, and those tagged 2 moved as one body. The undoped stacks' and crystalline oxides' values were calculated beforehand in the DFT code, with the same PAW files. A threshold shift is the vacuum step of a blank, which is the same stack with a layer of HfO₂, less this stack's.", "check_against_measurements": "This method missed its check: for six elements, differences between mean shifts were 0.32 V off, where 0.25 was allowed and predicting no change gives 0.44. That supports a large change's direction, and not its size. The other quantities are unchecked. No measured shift was compared for Ge. No measured shift was compared for Zr.", "limits": "There is no silicon channel, gate metal or fixed charge, and the layer was put at the interface by hand. The potentials have no explicit long-range electrostatics. PET-MAD's energies favour large dipoles more than r²SCAN's do, so it probably exaggerates differences between layers. The slab's free faces can set its gap. The melt's height is fixed by an assumed volume for each oxide, which the added thickness mostly repeats.", "note": "This is one small glass. Its step scatters from glass to glass by 0.6 to 1.2 V, depending on the layer, so only the mean of many is a prediction. A state's shares are as the DFT code divides it among the atoms, and another division would give other shares.", "zero_of_the_shifts": "The blank only adds HfO₂ to HfO₂, which should shift nothing, yet its vacuum step lies 0.26 ± 0.05 V from that of the stack with no layer, for an unknown cause. So the zero of these shifts is unsure by about that much, and those from the blank were mostly more negative than the measured ones. This layer's mean shift is negative from the blank and positive from the stack with no layer, so the calculation doesn't show which way it moves a threshold.", "threshold_shift_of_all_cells_V": {"mean": -0.097, "standard_error": 0.07, "cells": 127, "mean_from_the_stack_with_no_layer": 0.168}, "r2SCAN": {"vacuum_step_hafnia_less_silica_eV": -1.539, "slab_gap_eV": 3.838, "highest_filled_state_shares": {"O": 0.95, "Si": 0.0, "Hf": 0.02, "Zr": 0.03, "Ge": 0.0}, "lowest_empty_state_shares": {"O": 0.33, "Si": 0.01, "Hf": 0.19, "Zr": 0.47, "Ge": 0.0}, "threshold_shift_V": -0.079, "largest_force_left_eV_per_angstrom": 0.104, "dopants": {"Ge": {"effective_coordination_number": 3.98, "oxygen_bond_angstrom": 1.76, "share_of_its_oxygens_on_Si": 0.38, "share_of_its_oxygens_on_Hf": 0.38}, "Zr": {"effective_coordination_number": 4.98, "oxygen_bond_angstrom": 2.058, "share_of_its_oxygens_on_Si": 0.32, "share_of_its_oxygens_on_Hf": 0.56}}, "Si_O_Si_bridges": 42, "oxygens_on_one_Si": 12, "O_O_bonds": 0}, "structure_from_the_learned_potentials": {"cell_angstrom": [10.5, 10.5, 29.0], "elements": "O O O O Si O Si O O O O O Si O O Si Si Si O Si Si O O O Si O Si O O Si O O O Si O O O O O Si Si O O Si O O O O O Si Si O O O O O O Si Si O Si O O O Si Si O O Si O O Si O O Hf Hf O O O O O O O O O Hf Hf O Hf O Hf Hf Hf Hf O O Hf O Hf O O O O O O O O Hf Hf O Hf Hf Hf O O O Hf O O O O O O Hf O Hf O O O O O O Hf Hf O O O Hf O O O O Hf Hf O Zr O O O O Ge O O O Ge Zr O O O Zr Zr O Zr O O Zr O O", "tags": "101100001101111010111001000011101101111100010001011101000000111001010010112112121122211212111222212212111212222211222221211211111212212111122212111111111111111111111111", "positions_angstrom": [[3.505, 7.697, 10.678], [8.443, 6.073, 7.724], [6.218, 3.623, 11.449], [5.06, 9.594, 11.648], [9.724, 2.888, 8.206], [2.887, 0.908, 7.91], [4.263, 3.494, 6.878], [10.034, 6.24, 5.715], [0.624, 9.248, 10.095], [9.737, 2.021, 9.59], [4.219, 4.968, 6.211], [10.007, 6.229, 10.436], [3.382, 1.843, 9.162], [4.152, 4.467, 12.827], [8.57, 2.262, 16.142], [7.697, 0.242, 5.736], [0.543, 2.268, 10.595], [8.454, 5.959, 6.091], [6.817, 1.066, 11.389], [0.802, 5.339, 11.025], [3.86, 9.21, 14.832], [3.634, 6.554, 8.073], [2.22, 6.694, 5.909], [8.286, 8.056, 12.962], [1.938, 1.7, 6.824], [7.77, 4.581, 5.501], [6.352, 8.117, 5.995], [4.83, 7.526, 5.851], [6.108, 6.12, 12.331], [5.711, 0.168, 10.646], [7.683, 5.657, 10.084], [3.028, 2.708, 6.122], [8.894, 8.764, 8.886], [8.998, 5.608, 9.19], [8.655, 2.882, 7.018], [4.591, 5.369, 10.287], [3.557, 8.412, 13.424], [1.022, 5.889, 12.555], [2.076, 2.189, 10.045], [6.653, 2.331, 12.352], [7.491, 9.409, 8.379], [9.236, 10.458, 5.292], [0.541, 7.594, 7.809], [0.88, 9.984, 11.569], [6.641, 9.567, 5.263], [3.904, 3.24, 8.47], [10.012, 4.357, 8.84], [6.562, 9.83, 9.589], [6.643, 8.289, 7.578], [3.455, 6.367, 9.717], [5.247, 4.908, 11.686], [2.494, 9.949, 11.627], [7.672, 0.173, 7.37], [0.188, 9.32, 12.833], [0.144, 10.117, 7.577], [0.609, 8.67, 5.408], [5.844, 3.1, 6.707], [0.024, 8.908, 8.657], [0.727, 7.261, 6.209], [7.322, 1.73, 5.183], [0.081, 5.668, 13.852], [0.448, 3.762, 11.251], [2.027, 5.644, 10.036], [1.306, 0.767, 5.652], [0.179, 10.134, 5.946], [3.645, 8.846, 11.846], [0.671, 2.4, 7.625], [8.072, 0.031, 14.424], [3.73, 6.478, 6.475], [7.495, 7.1, 5.449], [4.562, 1.1, 9.966], [7.357, 3.101, 6.09], [7.524, 5.345, 19.914], [2.23, 1.829, 19.842], [7.411, 7.128, 23.389], [1.241, 3.543, 19.672], [10.246, 5.434, 20.048], [8.559, 1.879, 23.816], [7.974, 7.08, 18.266], [8.885, 3.63, 22.003], [10.398, 0.014, 18.182], [10.282, 8.786, 20.13], [3.308, 5.375, 23.814], [0.911, 3.626, 21.811], [0.872, 8.878, 23.769], [1.284, 0.109, 19.682], [9.468, 1.825, 17.966], [8.56, 8.877, 23.817], [6.286, 3.712, 19.781], [6.159, 3.631, 21.804], [6.648, 3.338, 16.741], [6.844, 10.357, 15.999], [6.483, 7.146, 19.678], [7.411, 3.629, 23.39], [3.314, 8.882, 23.813], [6.118, 8.88, 23.758], [4.75, 8.881, 22.283], [2.299, 5.361, 20.018], [10.002, 8.879, 22.294], [3.313, 1.879, 23.812], [10.494, 7.244, 17.925], [3.63, 3.629, 21.996], [7.86, 3.221, 18.551], [3.295, 8.316, 16.11], [5.398, 1.995, 13.354], [3.635, 7.129, 22.003], [6.207, 4.078, 14.908], [4.75, 1.881, 22.283], [7.414, 0.127, 23.39], [0.869, 1.88, 23.771], [10.002, 1.88, 22.295], [2.164, 3.627, 23.393], [6.284, 0.011, 19.564], [5.979, 1.603, 16.377], [8.883, 7.132, 21.998], [6.114, 5.38, 23.76], [2.164, 7.129, 23.394], [6.161, 7.127, 21.802], [0.913, 7.132, 21.81], [4.982, 5.336, 20.207], [3.634, 0.131, 21.996], [2.368, 8.87, 19.865], [7.888, 0.436, 18.313], [2.168, 0.128, 23.395], [5.464, 9.879, 17.837], [3.832, 8.76, 18.317], [2.515, 7.054, 18.147], [2.048, 5.605, 15.928], [5.5, 1.851, 20.056], [0.866, 5.383, 23.762], [2.463, 10.292, 17.79], [8.556, 5.381, 23.813], [4.747, 5.378, 22.285], [3.736, 5.42, 18.582], [6.118, 1.882, 23.757], [4.995, 8.891, 20.132], [5.332, 4.134, 18.017], [1.119, 7.141, 19.728], [5.046, 7.038, 18.246], [8.886, 0.129, 22.004], [0.912, 0.128, 21.814], [6.161, 0.128, 21.804], [8.974, 8.929, 18.37], [9.998, 5.382, 22.289], [0.002, 3.718, 17.942], [9.342, 9.079, 14.329], [7.55, 8.912, 19.87], [8.243, 4.802, 16.412], [5.428, 9.437, 15.017], [9.044, 5.339, 13.303], [1.721, 0.162, 16.211], [0.899, 1.708, 16.361], [2.608, 3.817, 18.01], [8.014, 2.693, 13.134], [4.729, 3.418, 14.126], [1.789, 3.652, 16.183], [8.415, 9.019, 16.428], [3.415, 3.163, 15.206], [2.991, 0.111, 14.985], [1.388, 7.397, 16.328], [8.704, 3.666, 14.69], [0.235, 4.212, 14.661], [7.978, 6.454, 11.968], [10.491, 6.972, 14.795], [0.398, 1.039, 11.612], [8.931, 5.299, 18.375], [10.165, 1.97, 19.998], [0.656, 9.337, 15.719]]}, "structure_after_r2SCAN": {"cell_angstrom": [10.5, 10.5, 29.0], "elements": "O O O O Si O Si O O O O O Si O O Si Si Si O Si Si O O O Si O Si O O Si O O O Si O O O O O Si Si O O Si O O O O O Si Si O O O O O O Si Si O Si O O O Si Si O O Si O O Si O O Hf Hf O O O O O O O O O Hf Hf O Hf O Hf Hf Hf Hf O O Hf O Hf O O O O O O O O Hf Hf O Hf Hf Hf O O O Hf O O O O O O Hf O Hf O O O O O O Hf Hf O O O Hf O O O O Hf Hf O Zr O O O O Ge O O O Ge Zr O O O Zr Zr O Zr O O Zr O O", "tags": "101100001101111010111001000011101101111100010001011101000000111001010010112112121122211212111222212212111212222211222221211211111212212111122212111111111111111111111111", "positions_angstrom": [[3.487, 7.718, 10.59], [8.443, 6.073, 7.724], [6.222, 3.625, 11.392], [5.06, 9.599, 11.626], [9.724, 2.888, 8.206], [2.887, 0.908, 7.91], [4.263, 3.494, 6.878], [10.034, 6.24, 5.715], [0.645, 9.247, 10.08], [9.732, 2.008, 9.581], [4.219, 4.968, 6.211], [9.998, 6.227, 10.402], [3.375, 1.845, 9.158], [4.107, 4.351, 12.753], [8.576, 2.111, 15.983], [7.697, 0.242, 5.736], [0.537, 2.249, 10.585], [8.454, 5.959, 6.091], [6.866, 1.061, 11.234], [0.787, 5.321, 10.967], [3.912, 9.078, 14.701], [3.634, 6.554, 8.073], [2.22, 6.694, 5.909], [8.322, 7.989, 12.85], [1.938, 1.7, 6.824], [7.77, 4.581, 5.501], [6.352, 8.117, 5.995], [4.83, 7.526, 5.851], [6.035, 6.084, 12.348], [5.701, 0.155, 10.602], [7.664, 5.602, 10.058], [3.028, 2.708, 6.122], [8.894, 8.774, 8.893], [8.99, 5.598, 9.178], [8.655, 2.882, 7.018], [4.565, 5.364, 10.273], [3.562, 8.29, 13.306], [1.032, 5.862, 12.493], [2.072, 2.177, 10.044], [6.667, 2.295, 12.223], [7.491, 9.409, 8.379], [9.236, 10.458, 5.292], [0.541, 7.594, 7.809], [0.902, 9.978, 11.545], [6.641, 9.567, 5.263], [3.904, 3.24, 8.47], [10.012, 4.357, 8.84], [6.506, 9.772, 9.554], [6.643, 8.289, 7.578], [3.438, 6.357, 9.69], [5.208, 4.871, 11.661], [2.514, 9.962, 11.598], [7.672, 0.173, 7.37], [0.235, 9.262, 12.787], [0.144, 10.117, 7.577], [0.609, 8.67, 5.408], [5.844, 3.1, 6.707], [0.024, 8.908, 8.657], [0.727, 7.261, 6.209], [7.322, 1.73, 5.183], [0.073, 5.582, 13.759], [0.435, 3.748, 11.224], [2.01, 5.628, 9.983], [1.306, 0.767, 5.652], [0.179, 10.134, 5.946], [3.649, 8.835, 11.772], [0.671, 2.4, 7.625], [8.1, -0.059, 14.296], [3.73, 6.478, 6.475], [7.495, 7.1, 5.449], [4.553, 1.1, 9.951], [7.357, 3.101, 6.09], [7.569, 5.185, 19.739], [2.278, 1.685, 19.675], [7.47, 6.957, 23.209], [1.289, 3.396, 19.497], [10.303, 5.265, 19.87], [8.618, 1.708, 23.637], [8.021, 6.925, 18.099], [8.944, 3.459, 21.824], [10.438, -0.139, 18.012], [10.329, 8.618, 19.957], [3.368, 5.204, 23.634], [0.97, 3.455, 21.631], [0.931, 8.707, 23.59], [1.333, -0.035, 19.505], [9.507, 1.669, 17.787], [8.619, 8.706, 23.637], [6.33, 3.551, 19.605], [6.218, 3.46, 21.624], [6.665, 3.17, 16.573], [6.869, 10.235, 15.856], [6.534, 6.987, 19.501], [7.47, 3.458, 23.21], [3.374, 8.711, 23.633], [6.177, 8.709, 23.578], [4.81, 8.71, 22.104], [2.363, 5.207, 19.858], [10.061, 8.708, 22.115], [3.373, 1.708, 23.633], [10.543, 7.096, 17.761], [3.689, 3.458, 21.816], [7.902, 3.061, 18.383], [3.355, 8.179, 15.974], [5.404, 1.884, 13.187], [3.694, 6.958, 21.824], [6.194, 3.931, 14.769], [4.809, 1.71, 22.103], [7.473, -0.044, 23.21], [0.929, 1.709, 23.592], [10.061, 1.709, 22.116], [2.223, 3.456, 23.214], [6.332, -0.149, 19.393], [5.951, 1.46, 16.198], [8.942, 6.961, 21.819], [6.173, 5.208, 23.581], [2.223, 6.958, 23.214], [6.22, 6.956, 21.622], [0.972, 6.96, 21.63], [5.032, 5.171, 20.032], [3.693, -0.04, 21.817], [2.413, 8.719, 19.698], [7.923, 0.294, 18.138], [2.228, -0.043, 23.215], [5.511, 9.721, 17.669], [3.881, 8.61, 18.153], [2.562, 6.901, 17.985], [2.079, 5.472, 15.736], [5.557, 1.688, 19.886], [0.925, 5.212, 23.582], [2.518, 10.164, 17.636], [8.615, 5.21, 23.633], [4.807, 5.207, 22.106], [3.785, 5.265, 18.413], [6.177, 1.71, 23.577], [5.045, 8.733, 19.956], [5.361, 3.966, 17.851], [1.171, 6.984, 19.558], [5.092, 6.88, 18.08], [8.946, -0.042, 21.824], [0.972, -0.043, 21.634], [6.221, -0.043, 21.624], [9.023, 8.769, 18.206], [10.057, 5.211, 22.109], [0.042, 3.571, 17.758], [9.36, 8.979, 14.239], [7.598, 8.758, 19.696], [8.263, 4.661, 16.26], [5.484, 9.287, 14.858], [9.037, 5.259, 13.219], [1.778, 0.036, 16.058], [0.917, 1.563, 16.195], [2.636, 3.678, 17.843], [8.043, 2.619, 12.986], [4.71, 3.265, 14.005], [1.786, 3.521, 16.032], [8.437, 8.872, 16.273], [3.405, 2.969, 15.081], [3.053, -0.018, 14.844], [1.439, 7.266, 16.181], [8.731, 3.544, 14.553], [0.241, 4.106, 14.526], [7.902, 6.378, 11.937], [10.473, 6.864, 14.723], [0.4, 1.027, 11.614], [8.964, 5.134, 18.207], [10.219, 1.814, 19.815], [0.719, 9.199, 15.596]]}, "run_times": ["melt and quench of 2 cells with the learned potential PET-MAD, 64 runs (168 atoms): 2,061 to 4,903 s each on 4 vCPUs (AMD EPYC, Intel Xeon).", "r²SCAN relaxation, 128 runs (168 atoms): 101 to 600 s each on 16 vCPUs (AMD EPYC, Intel Xeon).", "HSE06 single point, 4 runs (168 atoms): 434 to 776 s each on 16 vCPUs (AMD EPYC, Intel Xeon)."]}